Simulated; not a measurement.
{"formula": "Y5ScN6", "space_group": "C2/m", "property": "infrared spectrum", "method": {"name": "r²SCAN, from the harmonic vibrations at Γ and the Born charges", "program": "dft", "known_error": "In our tests of r²SCAN on 200 measured infrared and Raman lines of 41 crystals, half of the frequencies were within 1.6% and nine in ten within 7%, soft ones worst, but no intensity was compared with a measurement."}, "notes": ["By symmetry, the optical modes are 7Ag + 8Bg, seen in Raman spectra alone; and 7Au + 11Bu, seen in infrared spectra alone.", "Only a few kinds of bond are examined in naming a mode's motion, so it may also stretch others.", "The lines are at their harmonic, transverse frequencies. Stability away from Γ wasn't calculated. Intensities are areas, averaged over directions and for a mole of the formula as it's written. A relative one has the largest as 100, and is null where symmetry forbids the line. Brackets give the direction of the field that is absorbed. Only the main shares of the kinetic energy are given."], "caution": "Some of these results are doubtful; see the notes after them.", "values": {"infrared_active_lines": 18, "strongest_line_cm-1": 117, "its_intensity_km_per_mol": 4339, "total_intensity_km_per_mol": 27099, "highest_polar_longitudinal_frequency_cm-1": 575, "lines": [{"frequency_cm-1": 117, "symmetry": "Bu (⊥ b)", "relative_intensity": 100, "raman_active": false, "kinetic_energy": "N 47%, Sc 40%", "motion": "stretches Sc–N"}, {"frequency_cm-1": 139, "symmetry": "Au (∥ b)", "relative_intensity": 37, "raman_active": false, "kinetic_energy": "Y 59%, Sc 25%, N 15%"}, {"frequency_cm-1": 140, "symmetry": "Bu (⊥ b)", "relative_intensity": 18, "raman_active": false, "kinetic_energy": "Y 76%, Sc 16%"}, {"frequency_cm-1": 155, "symmetry": "Bg", "relative_intensity": null, "raman_active": true, "kinetic_energy": "Y 98%"}, {"frequency_cm-1": 155, "symmetry": "Au (∥ b)", "relative_intensity": 93, "raman_active": false, "kinetic_energy": "Y 49%, N 43%"}, {"frequency_cm-1": 160, "symmetry": "Bu (⊥ b)", "relative_intensity": 94, "raman_active": false, "kinetic_energy": "N 43%, Y 40%, Sc 17%"}, {"frequency_cm-1": 165, "symmetry": "Bu (⊥ b)", "relative_intensity": 23, "raman_active": false, "kinetic_energy": "Y 85%"}, {"frequency_cm-1": 179, "symmetry": "Bg", "relative_intensity": null, "raman_active": true, "kinetic_energy": "Y 100%"}, {"frequency_cm-1": 199, "symmetry": "Ag", "relative_intensity": null, "raman_active": true, "kinetic_energy": "Y 99%"}, {"frequency_cm-1": 200, "symmetry": "Bu (⊥ b)", "relative_intensity": 79, "raman_active": false, "kinetic_energy": "Y 45%, N 38%, Sc 17%"}, {"frequency_cm-1": 221, "symmetry": "Bg", "relative_intensity": null, "raman_active": true, "kinetic_energy": "Y 100%"}, {"frequency_cm-1": 221, "symmetry": "Au (∥ b)", "relative_intensity": 63, "raman_active": false, "kinetic_energy": "Y 57%, N 30%"}, {"frequency_cm-1": 235, "symmetry": "Bu (⊥ b)", "relative_intensity": 64, "raman_active": false, "kinetic_energy": "Y 50%, N 32%, Sc 19%"}, {"frequency_cm-1": 251, "symmetry": "Ag", "relative_intensity": null, "raman_active": true, "kinetic_energy": "Y 99%"}, {"frequency_cm-1": 257, "symmetry": "Bg", "relative_intensity": null, "raman_active": true, "kinetic_energy": "Y 95%"}, {"frequency_cm-1": 269, "symmetry": "Au (∥ b)", "relative_intensity": 3, "raman_active": false, "kinetic_energy": "Y 56%, Sc 38%"}, {"frequency_cm-1": 269, "symmetry": "Bu (⊥ b)", "relative_intensity": 13, "raman_active": false, "kinetic_energy": "Y 56%, Sc 33%"}, {"frequency_cm-1": 320, "symmetry": "Bg", "relative_intensity": null, "raman_active": true, "kinetic_energy": "N 93%"}, {"frequency_cm-1": 329, "symmetry": "Bu (⊥ b)", "relative_intensity": 0, "raman_active": false, "kinetic_energy": "Y 76%, Sc 19%"}, {"frequency_cm-1": 341, "symmetry": "Ag", "relative_intensity": null, "raman_active": true, "kinetic_energy": "N 98%"}, {"frequency_cm-1": 407, "symmetry": "Bu (⊥ b)", "relative_intensity": 4, "raman_active": false, "kinetic_energy": "N 97%", "motion": "stretches Y–N"}, {"frequency_cm-1": 407, "symmetry": "Bg", "relative_intensity": null, "raman_active": true, "kinetic_energy": "N 100%", "motion": "stretches Y–N"}, {"frequency_cm-1": 411, "symmetry": "Au (∥ b)", "relative_intensity": 8, "raman_active": false, "kinetic_energy": "N 93%", "motion": "stretches Y–N"}, {"frequency_cm-1": 413, "symmetry": "Ag", "relative_intensity": null, "raman_active": true, "kinetic_energy": "N 100%", "motion": "stretches Y–N"}, {"frequency_cm-1": 418, "symmetry": "Bg", "relative_intensity": null, "raman_active": true, "kinetic_energy": "N 100%", "motion": "stretches Y–N"}, {"frequency_cm-1": 427, "symmetry": "Bu (⊥ b)", "relative_intensity": 10, "raman_active": false, "kinetic_energy": "N 89%", "motion": "stretches Y–N"}, {"frequency_cm-1": 430, "symmetry": "Bu (⊥ b)", "relative_intensity": 10, "raman_active": false, "kinetic_energy": "N 90%", "motion": "stretches Y–N"}, {"frequency_cm-1": 436, "symmetry": "Bg", "relative_intensity": null, "raman_active": true, "kinetic_energy": "N 100%", "motion": "stretches Y–N"}, {"frequency_cm-1": 482, "symmetry": "Ag", "relative_intensity": null, "raman_active": true, "kinetic_energy": "N 100%"}, {"frequency_cm-1": 509, "symmetry": "Au (∥ b)", "relative_intensity": 2, "raman_active": false, "kinetic_energy": "N 98%", "motion": "stretches Y–N"}, {"frequency_cm-1": 511, "symmetry": "Ag", "relative_intensity": null, "raman_active": true, "kinetic_energy": "N 100%", "motion": "stretches Y–N"}, {"frequency_cm-1": 514, "symmetry": "Au (∥ b)", "relative_intensity": 0, "raman_active": false, "kinetic_energy": "N 100%", "motion": "stretches Y–N"}, {"frequency_cm-1": 586, "symmetry": "Ag", "relative_intensity": null, "raman_active": true, "kinetic_energy": "N 100%", "motion": "stretches Y–N"}]}, "structure": {"cell": {"a": 5.923, "b": 10.26, "c": 5.92, "beta": 109.47}, "sites": [["Y", "2a", 0, 0, 0], ["Y", "4g", 0, 0.335, 0], ["Y", "4h", 0, 0.1669, 0.5], ["Sc", "2d", 0, 0.5, 0.5], ["N", "4i", 0.2568, 0, 0.7452], ["N", "8j", 0.2443, 0.3375, 0.7455]], "relaxed_in": "r²SCAN", "starting_structure": "a calculated one from the Alexandria database"}, "ground_state": {"method": "r²SCAN", "program": "dft", "energy_above_hull_meV_per_atom": 35, "magnetic_order": "none"}, "notes_on_the_results": {"notes": ["The second strongest line, at 160 cm⁻¹, is 94% as strong as the strongest, so a small error could make them change places.", "The Born charges, as means over directions and each element's atoms, are 4.33 for Y, 4.02 for Sc and −4.28 for N.", "The remaining notes are on the crystal's structure and ground state.", "At its size, the gap in r²SCAN is typically 20 to 40% too narrow, by our tests, and can be under half the real one."]}, "run_times": {"this_property": ["r²SCAN DFPT Γ-point phonons, permittivity and Born charges with their ground state (12 atoms, 135 k-points, 525-point k-mesh for the density and further k-points of its own for the field's response): 1.7 min on 16 vCPUs (AMD EPYC)."]}}